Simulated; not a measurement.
{"formula": "CuAuSn", "space_group": "I4/mmm", "property": "phonon-limited electrical resistivity", "method": {"name": "Harmonic phonons and their coupling to the electrons by linear response in PBEsol, with spin–orbit coupling, and then the Boltzmann equation, whose result our own script scales to the converged plasma energy", "program": "dft", "known_error": "In our tests on 16 heavy metals it gave 0.6 to 1.3 times the measured resistivities, and typically 0.85 times."}, "notes": ["The mesh of phonons stands for a supercell 11 Å wide. The electrons' smearing of 0.4 eV, with which the phonons were calculated, can hide a weak charge-density wave. For the sums over the Fermi surface, the phonons and their coupling were interpolated onto a much denser mesh.", "The resistivity that is given without an axis is the inverse of the conductivity's mean over directions, the mean free path is a mean too, and the plasma energy a root mean square.", "In our tests on 19 superconductors, which were without spin–orbit coupling, λ in PBEsol missed the value inferred from experiment by a factor of 1.4 on average.", "It's in PBEsol since we don't run r²SCAN's linear response with spin–orbit coupling."], "caution": "Some of these results are doubtful; see the notes after them.", "values": {"resistivity_300K_microohm_cm": 11, "resistivity_by_axis_300K_microohm_cm": {"a": 9.4, "c": 18}, "resistivity_rise_300K_percent_per_K": 0.34, "resistivity_77K_microohm_cm": 2.4, "resistivity_of_8nm_wire_along_best_of_three_axes_300K_microohm_cm": 21, "current_weighted_mean_free_path_300K_nm": 10, "drude_lifetime_300K_fs": 8.9, "electronic_thermal_conductivity_by_wiedemann_franz_300K_W_per_m_K": 66, "plasma_energy_eV": 7.0, "plasma_energy_by_axis_eV": {"a": 7.7, "c": 5.4}, "root_mean_square_fermi_speed_1e6_m_per_s": 1.04, "states_of_both_spins_at_fermi_level_per_eV_per_atom": 0.31, "electron_phonon_coupling_lambda": 0.45, "transport_electron_phonon_coupling": 0.48, "phonon_energy_below_which_half_of_the_transport_coupling_lies_meV": 7.1, "phonon_energy_below_which_half_of_the_resistivity_at_77K_lies_meV": 6.8}, "structure": {"cell": {"a": 4.109, "c": 12.839}, "sites": [["Cu", "4c", 0, 0.5, 0], ["Au", "4e", 0, 0, 0.1312], ["Sn", "4e", 0, 0, 0.3451]], "relaxed_in": "r²SCAN", "starting_structure": "a calculated one from the Materials Project"}, "ground_state": {"method": "r²SCAN", "program": "dft", "energy_above_hull_meV_per_atom": 24, "magnetic_order": "none"}, "notes_on_the_results": {"notes": ["The values aren't for the structure given, but for the one to which it relaxes again in PBEsol without spin–orbit coupling, where its volume is 2.0% smaller.", "In μΩ cm, the resistivity is 1207 times the transport coupling, λ_tr, over the square of the plasma energy in eV, times 0.99 for how fully 300 K excites the phonons, and times 0.97 for the rest: the current favours the states that scatter least, and the bands change within kT of the Fermi level. The rise with temperature and the value at 77 K are by Ziman's formula, which at 77 K lay 10 to 80% above the full Boltzmann equation in our tests.", "The wire is a square one along a, the best of three directions at right angles, whose walls scatter every electron diffusely. Wires in other directions may differ: in our two tests on cubic metals, they gave up to 7% more in NiAl, and about twice as much in ReO₃.", "The mean free path isn't scaled to the converged plasma energy, and its convergence with the mesh for the Fermi surface wasn't checked. With an eighth of the points on the mesh for the Fermi surface, the resistivity comes out within 1%, and the wire's differs by under 1%. The full mesh's density of states is within 3% of the converged one. The phonons' own mesh wasn't refined. At q = (0.5, 0, 0.5) in the reciprocal axes of the cell that is given, where a distortion would double the primitive cell, the phonons are merely interpolated, so an instability there could be missed."]}, "run_times": {"this_property": ["PBEsol single point, 2 runs (6 atoms): 5 s (100 k-points) and 9 s (800 k-points) on 4 vCPUs (Intel Xeon).", "PBEsol relaxation (6 atoms, 400 k-points, 5 steps): 11 s on 4 vCPUs (Intel Xeon).", "PBEsol+SOC DFPT electron–phonon coupling with its ground state, Boltzmann resistivity and Eliashberg equations (6 atoms, 432 k-points, 16-point q-mesh, 8,192-point fine k- and q-mesh): 5.2 h on 60 vCPUs (Intel Xeon).", "Together these used 315 vCPU-hours."]}}